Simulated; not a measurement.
{"material": "amorphous Ta₀.₇Si₀.₃O₂.₀₁N₀.₂₂ on GaN", "family": "amorphous insulators on GaN and silicon carbide", "design": {"channel": "GaN", "host": "Ta", "guest": "Si", "share": 0.3, "nitrogen": 0.1}, "what": "one cell of amorphous Ta₀.₇Si₀.₃O₂.₀₁N₀.₂₂", "formula": "Ta23N7O67Si10", "method": "Quenched from the melt with the learned potential PET-MAD, which also gave the vibrations, and relaxed with its cell in r²SCAN (our DFT code). The gap with vibrations is from one snapshot, so its difference from the gap at rest is noisy. A gap is at Γ. It passes over one filled level for every 20 anions, and up to as many empty ones that are spread over fewer than ten atoms. The optical permittivity is from r²SCAN in VASP.", "check_against_measurements": {"summary": "Barriers for holes were compared with 18 photoemission values from three groups, mostly of simple oxides on GaN. A change of insulator within one group's values was 0.63 eV off, against 1.03 eV for predicting no change, but among the metal oxides alone it was hardly better than predicting no change. Barriers for electrons failed the same check (1.6 eV off, no better than no change), and oxynitrides, the interface's own dipole and the other properties are unchecked.", "properties": {"barrier for holes": {"bar": "missed, with an error in a change of 0.63 eV, where 0.5 was allowed and predicting no change gives 1.03", "least_change_taken_as_resolved": "0.65 eV"}}, "failed": {"barrier for electrons": "an error in a change of 1.63 eV, against a bar of 0.50 and 1.60 for predicting no change"}}, "known_limit": "Against 12 measured cases on GaN and SiC, ten of this method's conduction edges were within about 0.8 eV, as often high as low. MgO's was about 3 eV too low, and that of an oxide of Al and Ti 1.5 eV too high. So a change in the barrier for electrons between insulators was no better than predicting none.", "caveats": ["By our own rule, a cell is partly crystallised if its cations' strongest Bragg peak is over half a perfect crystal's. Glassy ones have 0.15 to 0.4 of it, and some lie between.", "The hybrid's gaps of these glasses can miss those of real films by about 2 eV either way. Silica's is 9.9 eV against a measured 8.9 (Afanas'ev and Stesmans, 2000), and MgO's barriers on GaN are 2.3 eV for holes and 0.1 for electrons, against a measured 1.2 and 2.8 (Supardan and colleagues, 2019)."], "quench_ps": 14.1, "partly_crystallised": false, "density_g_cm3": 5.223, "optical_permittivity_zz": 3.31, "gap_ev": {"r2scan": 3.762, "hse06": 4.732, "dielectric_dependent_pbe0": 5.941, "dielectric_dependent_pbe0_with_vibrations": 5.693}, "cations": {"Si": {"anions_around": 4.0, "median_bond_angstrom": 1.62}, "Ta": {"anions_around": 5.174, "median_bond_angstrom": 1.933}}, "largest_force_left_ev_angstrom": 0.043, "structure_from_learned_potential": {"lattice_angstrom": [[12.11, 0.0, 0.0], [0.0, 12.11, 0.0], [0.0, 0.0, 12.11]], "sites_fractional": [["Ta", 0.7733, 0.3253, 0.1146], ["Si", 0.184, 0.8361, 0.192], ["Ta", 0.4625, 0.7466, 0.2009], ["O", 0.1474, 0.4042, 0.3677], ["Ta", 0.7524, 0.118, 0.7507], ["O", 0.959, 0.7768, 0.7721], ["Si", 0.2811, 0.2121, 0.8042], ["O", 0.6214, 0.4269, 0.7546], ["O", 0.6012, 0.0933, 0.7782], ["O", 0.0555, 0.499, 0.5818], ["O", 0.376, 0.117, 0.7851], ["Ta", 0.34, 0.5236, 0.0295], ["O", 0.5664, 0.8386, 0.6623], ["O", 0.9287, 0.3444, 0.1582], ["O", 0.7318, 0.2292, 0.6354], ["O", 0.5084, 0.2448, 0.8915], ["O", 0.955, 0.2896, 0.5554], ["N", 0.7767, 0.4374, 0.5515], ["Si", 0.0129, 0.673, 0.2976], ["Ta", 0.9188, 0.4342, 0.6238], ["Si", 0.114, 0.6049, 0.524], ["Ta", 0.904, 0.8924, 0.8902], ["O", 0.3077, 0.7882, 0.1957], ["O", 0.6267, 0.3192, 0.055], ["O", 0.8124, 0.2099, 0.8637], ["O", 0.3633, 0.0423, 0.1226], ["O", 0.6136, 0.3514, 0.4392], ["Si", 0.4024, 0.1519, 0.1897], ["Ta", 0.0608, 0.0618, 0.7186], ["O", 0.7996, 0.9856, 0.8322], ["O", 0.6489, 0.6526, 0.739], ["O", 0.7797, 0.1799, 0.1634], ["O", 0.6893, 0.8014, 0.4424], ["N", 0.1482, 0.3296, 0.1718], ["O", 0.3185, 0.2133, 0.2747], ["O", 0.9186, 0.4171, 0.3675], ["Ta", 0.4974, 0.6911, 0.7069], ["O", 0.9113, 0.3728, 0.7654], ["Ta", 0.3979, 0.5733, 0.463], ["Ta", 0.2724, 0.3647, 0.2834], ["O", 0.3214, 0.4681, 0.1771], ["O", 0.9565, 0.0481, 0.2257], ["O", 0.3261, 0.886, 0.9679], ["N", 0.0432, 0.9583, 0.8331], ["Ta", 0.8511, 0.178, 0.5296], ["Ta", 0.6723, 0.8948, 0.5713], ["O", 0.9276, 0.94, 0.0337], ["O", 0.7264, 0.5703, 0.3757], ["O", 0.0314, 0.6349, 0.4231], ["O", 0.3702, 0.4328, 0.395], ["Ta", 0.7353, 0.7091, 0.3263], ["O", 0.4378, 0.6523, 0.3416], ["O", 0.7875, 0.7998, 0.6371], ["O", 0.4442, 0.6276, 0.1054], ["O", 0.4919, 0.0307, 0.952], ["O", 0.4321, 0.5492, 0.7533], ["O", 0.7515, 0.022, 0.6142], ["N", 0.4495, 0.4315, 0.9592], ["O", 0.108, 0.7588, 0.2701], ["O", 0.4318, 0.7621, 0.8267], ["Ta", 0.8, 0.6968, 0.7499], ["O", 0.8042, 0.7619, 0.8943], ["O", 0.4883, 0.8701, 0.3128], ["Ta", 0.027, 0.4143, 0.2558], ["Ta", 0.8259, 0.0957, 0.2972], ["Ta", 0.7576, 0.3974, 0.3896], ["N", 0.7177, 0.985, 0.2935], ["O", 0.8872, 0.7219, 0.284], ["O", 0.2915, 0.6569, 0.9552], ["O", 0.1646, 0.9646, 0.2312], ["O", 0.1709, 0.1733, 0.7406], ["O", 0.9177, 0.1193, 0.6859], ["Si", 0.4918, 0.1152, 0.85], ["Ta", 0.0989, 0.8243, 0.7125], ["Ta", 0.0561, 0.9998, 0.1177], ["O", 0.8987, 0.0591, 0.4421], ["O", 0.0269, 0.565, 0.2167], ["O", 0.878, 0.5755, 0.7038], ["O", 0.1042, 0.1283, 0.0553], ["O", 0.5078, 0.1172, 0.2641], ["N", 0.1066, 0.9514, 0.6214], ["O", 0.4136, 0.6942, 0.579], ["O", 0.3228, 0.3337, 0.7716], ["O", 0.0116, 0.297, 0.9343], ["O", 0.4907, 0.3164, 0.6474], ["Ta", 0.1425, 0.2902, 0.0179], ["Si", 0.504, 0.3125, 0.0112], ["Si", 0.4191, 0.9546, 0.0355], ["Ta", 0.5696, 0.9937, 0.3379], ["O", 0.2418, 0.5873, 0.4885], ["O", 0.1103, 0.7074, 0.6103], ["O", 0.2572, 0.2191, 0.9368], ["O", 0.8216, 0.3896, 0.9748], ["N", 0.7891, 0.2318, 0.3908], ["O", 0.1206, 0.8526, 0.0738], ["Ta", 0.4678, 0.4031, 0.7864], ["Si", 0.8886, 0.3199, 0.8845], ["O", 0.4956, 0.8639, 0.0951], ["O", 0.7281, 0.4133, 0.2305], ["Si", 0.3154, 0.7744, 0.8946], ["O", 0.2219, 0.7958, 0.8023], ["Ta", 0.6134, 0.3969, 0.5914], ["O", 0.4302, 0.2486, 0.1011], ["O", 0.5734, 0.997, 0.4916], ["O", 0.2125, 0.4343, 0.9894], ["O", 0.6284, 0.719, 0.2197], ["O", 0.5302, 0.5238, 0.5478]]}, "structure_after_r2scan": {"lattice_angstrom": [[12.082, -0.034, -0.04], [-0.034, 11.887, -0.046], [-0.04, -0.046, 12.425]], "sites_fractional": [["Ta", 0.7785, 0.3265, 0.1154], ["Si", 0.1864, 0.8373, 0.1971], ["Ta", 0.4643, 0.7452, 0.2034], ["O", 0.149, 0.4035, 0.361], ["Ta", 0.7509, 0.1191, 0.7491], ["O", 0.9542, 0.7773, 0.7699], ["Si", 0.2815, 0.2101, 0.8132], ["O", 0.6242, 0.4286, 0.7476], ["O", 0.5992, 0.0863, 0.7752], ["O", 0.0515, 0.4968, 0.579], ["O", 0.3746, 0.111, 0.7961], ["Ta", 0.3451, 0.5214, 0.0289], ["O", 0.5583, 0.8428, 0.6553], ["O", 0.9333, 0.3575, 0.1492], ["O", 0.7258, 0.231, 0.6355], ["O", 0.5155, 0.2419, 0.8912], ["O", 0.9509, 0.2844, 0.5589], ["N", 0.7756, 0.4357, 0.5472], ["Si", 0.0149, 0.6828, 0.3068], ["Ta", 0.9154, 0.4321, 0.624], ["Si", 0.1114, 0.6061, 0.526], ["Ta", 0.9015, 0.8909, 0.889], ["O", 0.309, 0.7859, 0.1965], ["O", 0.6323, 0.3139, 0.0546], ["O", 0.8083, 0.2141, 0.8588], ["O", 0.3712, 0.0394, 0.1212], ["O", 0.6134, 0.3477, 0.4381], ["Si", 0.4093, 0.1529, 0.1842], ["Ta", 0.058, 0.0658, 0.721], ["O", 0.7978, 0.9855, 0.8297], ["O", 0.6425, 0.656, 0.735], ["O", 0.791, 0.1809, 0.1689], ["O", 0.6873, 0.8002, 0.4457], ["N", 0.1466, 0.3332, 0.1705], ["O", 0.3216, 0.2109, 0.2655], ["O", 0.9178, 0.4074, 0.3631], ["Ta", 0.4911, 0.6945, 0.7049], ["O", 0.909, 0.3786, 0.7664], ["Ta", 0.3942, 0.5729, 0.4605], ["Ta", 0.2738, 0.3632, 0.2772], ["O", 0.3279, 0.4631, 0.1727], ["O", 0.9581, 0.0372, 0.2288], ["O", 0.327, 0.8855, 0.97], ["N", 0.04, 0.9613, 0.8318], ["Ta", 0.8447, 0.1713, 0.5293], ["Ta", 0.6663, 0.8971, 0.568], ["O", 0.9286, 0.9367, 0.0297], ["O", 0.7332, 0.5713, 0.3742], ["O", 0.0272, 0.6422, 0.4297], ["O", 0.3689, 0.4319, 0.39], ["Ta", 0.7383, 0.7141, 0.3284], ["O", 0.4365, 0.6556, 0.344], ["O", 0.7803, 0.8063, 0.6403], ["O", 0.4482, 0.625, 0.1087], ["O", 0.4995, 0.0255, 0.9529], ["O", 0.4324, 0.5481, 0.7533], ["O", 0.7506, 0.0267, 0.6084], ["N", 0.4568, 0.4321, 0.9574], ["O", 0.1141, 0.768, 0.2846], ["O", 0.4271, 0.7677, 0.8221], ["Ta", 0.7948, 0.6988, 0.7464], ["O", 0.8021, 0.7586, 0.8906], ["O", 0.4879, 0.8772, 0.3084], ["Ta", 0.0274, 0.4191, 0.257], ["Ta", 0.8292, 0.0909, 0.2992], ["Ta", 0.7553, 0.397, 0.3894], ["N", 0.7189, 0.9795, 0.2931], ["O", 0.8903, 0.7344, 0.2897], ["O", 0.2987, 0.6552, 0.9547], ["O", 0.1718, 0.9713, 0.2248], ["O", 0.172, 0.1743, 0.7467], ["O", 0.9132, 0.1192, 0.6868], ["Si", 0.495, 0.1095, 0.8523], ["Ta", 0.0964, 0.8248, 0.7163], ["Ta", 0.0546, 0.9969, 0.1188], ["O", 0.899, 0.0543, 0.4418], ["O", 0.0283, 0.574, 0.2261], ["O", 0.8714, 0.5778, 0.6937], ["O", 0.0963, 0.1302, 0.0576], ["O", 0.5164, 0.1255, 0.2584], ["N", 0.1067, 0.9534, 0.6276], ["O", 0.4081, 0.6911, 0.5796], ["O", 0.3277, 0.3313, 0.7788], ["O", 0.0099, 0.2977, 0.9301], ["O", 0.4913, 0.3104, 0.651], ["Ta", 0.1377, 0.2915, 0.019], ["Si", 0.5103, 0.311, 0.0084], ["Si", 0.4249, 0.9509, 0.0354], ["Ta", 0.571, 0.0007, 0.3365], ["O", 0.2371, 0.5864, 0.4854], ["O", 0.1121, 0.7055, 0.6158], ["O", 0.2529, 0.2176, 0.9412], ["O", 0.8206, 0.3929, 0.9745], ["N", 0.7853, 0.2254, 0.3937], ["O", 0.1164, 0.8429, 0.0841], ["Ta", 0.4733, 0.4024, 0.7877], ["Si", 0.8864, 0.3257, 0.8833], ["O", 0.4992, 0.8583, 0.095], ["O", 0.7293, 0.4091, 0.2318], ["Si", 0.3145, 0.7746, 0.8946], ["O", 0.2145, 0.7935, 0.8107], ["Ta", 0.6104, 0.3898, 0.589], ["O", 0.434, 0.2475, 0.0944], ["O", 0.5739, 0.0035, 0.4866], ["O", 0.2141, 0.4343, 0.991], ["O", 0.6299, 0.7205, 0.2253], ["O", 0.5241, 0.5165, 0.5441]]}, "run_times": ["r²SCAN and HSE06 on the channel's crystal in our DFT code (4 atoms): 11 s on 16 vCPUs (Intel Xeon).", "melt, quench and vibrations of the glass with PET-MAD, 6 runs (107 atoms): 1,890 to 1,976 s each on 4 vCPUs (AMD EPYC).", "r²SCAN relaxation of the glass in our DFT code, 6 runs (107 atoms): 198 to 569 s each on 16 vCPUs (Intel Xeon).", "levels of the glass in our DFT code, once with HSE06 and twice with dielectric-dependent PBE0, 6 runs (107 atoms): 287 to 673 s each on 16 vCPUs (Intel Xeon).", "melt and quench of the insulator on the channel with PET-MAD, 10 runs (283 atoms): 1,094 to 1,608 s each on 16 vCPUs (AMD EPYC).", "r²SCAN relaxation of the stack in our DFT code, 10 runs (373 atoms): 420 to 761 s each on 16 vCPUs (Intel Xeon)."]}